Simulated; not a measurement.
{"formula": "Ca3ZnGe5O14", "space_group": "P321", "property": "elastic stiffness", "method": {"name": "r²SCAN, from the stresses under strains of about 1% with the atoms relaxed, at 0 K", "program": "dft", "known_error": "In our tests of r²SCAN on semiconductors and insulators without moments, the bulk modulus was typically 6% from the measured one (167 crystals), and the shear modulus 4%, mostly too high (57)."}, "notes": ["The constants are the independent ones, in Voigt's notation, with x along a and y in the plane of a and b.", "The first three moduli are a polycrystal's, as Hill's means of Reuss's and Voigt's bounds, and they give the sound speeds and the Debye temperature. The hydrostatic bulk modulus is a single crystal's, in the limit of zero pressure. The minimum conductivity is Cahill's estimate of what vibrations alone would carry in the same solid fully disordered, at high temperature, and isn't the crystal's.", "An elastically stable crystal can still have unstable vibrations.", "The remaining notes are on the crystal's structure and ground state.", "The gap in r²SCAN is typically 20 to 30% too narrow, by our tests."], "structure": {"cell": {"a": 8.013, "c": 5.071}, "sites": [["Ca", "3e", 0.4138, 0, 0], ["Zn", "1a", 0, 0, 0], ["Ge", "2d", "1/3", "2/3", 0.5229], ["Ge", "3f", 0.7598, 0, 0.5], ["O", "2d", "1/3", "2/3", 0.1864], ["O", "6g", 0.0845, 0.2318, 0.258], ["O", "6g", 0.1434, 0.6797, 0.6848]], "relaxed_in": "r²SCAN", "starting_structure": "a calculated one from the Alexandria database"}, "values": {"bulk_modulus_GPa": 104, "shear_modulus_GPa": 36.6, "young_modulus_GPa": 98.3, "poisson_ratio": 0.34, "elastically_stable": true, "elastic_constants_GPa": {"C11": 136, "C12": 79.1, "C13": 75.5, "C33": 220, "C44": 38.8, "C14": 7.1}, "density_g_per_cm3": 4.55, "hydrostatic_bulk_modulus_GPa": 102, "bulk_modulus_bounds_GPa": [102, 106], "shear_modulus_bounds_GPa": [34.5, 38.7], "universal_anisotropy_index": 0.66, "bulk_over_shear_modulus": 2.84, "young_moduli_along_x_y_z_GPa": [81.8, 81.8, 167], "linear_compressibilities_along_x_y_z_per_TPa": [4.02, 4.02, 1.78], "longitudinal_sound_speed_km_per_s": 5.79, "transverse_sound_speed_km_per_s": 2.84, "mean_sound_speed_km_per_s": 3.19, "debye_temperature_K": 411, "minimum_lattice_thermal_conductivity_W_per_m_K": 1.2}, "ground_state": {"method": "r²SCAN", "program": "dft", "energy_above_hull_meV_per_atom": 25, "magnetic_order": "none"}, "run_times": {"this_property": ["r²SCAN relaxation in a fixed cell for the elastic constants, 5 runs (23 atoms, 72 k-points): from 10 s (2 steps) to 31 s (5 steps) on 16 vCPUs (AMD EPYC), summing to 2.0 min."]}}